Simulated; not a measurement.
{"formula": "K3O(NO2)", "space_group": "I4cm", "property": "elastic stiffness", "method": {"name": "r²SCAN, from the stresses under strains of about 1% with the atoms relaxed, at 0 K", "program": "dft", "known_error": "In our tests of r²SCAN on semiconductors and insulators without moments, the bulk modulus was typically 6% from the measured one (167 crystals), and the shear modulus 4%, mostly too high (57)."}, "notes": ["The constants are the independent ones, in Voigt's notation, with x along a and y in the plane of a and b.", "The first three moduli are a polycrystal's, as Hill's means of Reuss's and Voigt's bounds, and they give the sound speeds and the Debye temperature. The hydrostatic bulk modulus is a single crystal's, in the limit of zero pressure. The minimum conductivity is Cahill's estimate of what vibrations alone would carry in the same solid fully disordered, at high temperature, and isn't the crystal's.", "An elastically stable crystal can still have unstable vibrations."], "caution": "The crystal's structure or ground state is in some doubt; see the notes after the results.", "structure": {"cell": {"a": 7.157, "c": 10.37}, "sites": [["K", "4a", 0, 0, 0], ["K", "8c", 0.1868, 0.6868, 0.2603], ["N", "4b", 0.5, 0, 0.0314], ["O", "4a", 0, 0, 0.2462], ["O", "8c", 0.1054, 0.6054, 0.9657]], "relaxed_in": "r²SCAN", "starting_structure": "a measured one from the Crystallography Open Database"}, "values": {"bulk_modulus_GPa": 24.7, "shear_modulus_GPa": 12.7, "young_modulus_GPa": 32.6, "poisson_ratio": 0.28, "elastically_stable": true, "elastic_constants_GPa": {"C11": 36.5, "C12": 20.8, "C13": 13.1, "C33": 56.2, "C44": 11.9, "C66": 15.4}, "density_g_per_cm3": 2.24, "hydrostatic_bulk_modulus_GPa": 24.5, "bulk_modulus_bounds_GPa": [24.5, 24.8], "shear_modulus_bounds_GPa": [12.1, 13.3], "universal_anisotropy_index": 0.51, "bulk_over_shear_modulus": 1.94, "young_moduli_along_x_y_z_GPa": [24.0, 24.0, 50.2], "linear_compressibilities_along_x_y_z_per_TPa": [15.0, 15.0, 10.8], "longitudinal_sound_speed_km_per_s": 4.31, "transverse_sound_speed_km_per_s": 2.38, "mean_sound_speed_km_per_s": 2.65, "debye_temperature_K": 296, "minimum_lattice_thermal_conductivity_W_per_m_K": 0.71}, "ground_state": {"method": "r²SCAN", "program": "dft", "energy_above_hull_meV_per_atom": 22, "magnetic_order": "none"}, "notes_on_the_results": {"notes": ["The remaining notes are on the crystal's structure and ground state.", "In r²SCAN, a gap as narrow as this crystal's is often half the real one, or less."]}, "run_times": {"this_property": ["r²SCAN relaxation in a fixed cell for the elastic constants, 4 runs (14 atoms, 10×10×10 k-mesh): from 18 s (6 steps) to 46 s (9 steps) on one H100 GPU, summing to 2.0 min."]}}